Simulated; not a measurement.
{"material": "P4/mmm TaRu(101) on P-62m Pd₂Ge(10-10)", "family": "joints between two conductors", "design": {"substrate": "Pd2Ge", "film": "TaRu", "fit": 1}, "method": "One abrupt interface between two stoichiometric slabs in vacuum, at 0 K, with the film strained to the substrate. Indices are on the axes of each space group's standard setting. Each crystal was relaxed beforehand in r²SCAN+rVV10 in VASP. The learned potential PET-MAD ranked its faces and endings, and with D3 chose the arrangement, and but for magnetic metals and some other magnets set the film's thinning and inner displacements and each slab's far face, which DFT holds as they are. r²SCAN+rVV10 in our DFT code (PAW, 480 eV, dipole correction) relaxed up to 6 Å on each side of the interface, and the same atoms of each slab alone, for up to three pairs of endings. The values are those of the pair whose joined cell has the lowest energy in that DFT, once their unlike far faces are allowed for. The joined cells have the same atoms, and what one far face costs more than another is taken from single points of the same method, on slabs as wide as one repeat of the ending, which have those far faces, as the potential relaxed them, under the same top.", "check_against_measurements": {"summary": "The works were compared with published values for 30 pairs. The 6 pairs of solid elements, whose values rest on estimated surface energies, were 0.27 J/m² off (root mean square), but the 24 of a metal on a carbide, nitride or boride, mostly measured as liquid drops and then raised by 28% (the median by which the solid metals' calculated surface energies exceed their liquids' measured surface tensions), were 1.3 J/m² too high on average, and their differences hardly beat predicting none (1.15 against 1.26 J/m²). The work functions of 41 faces, nearly all of elements, were 0.31 eV off, and 0.11 eV too low on average. Works between other compounds, and the distance, are unchecked. About a fifth of the library was added after this comparison: most of its magnets, ordered alloys and semimetals, every crystal of over 24 atoms, and those with Pr, Nd or a noble gas.", "properties": {"work of separation": {"bar": "missed, with an error in a change of 1.18 J/m², against a bar of 0.45 and 1.44 for predicting no change", "least_change_taken_as_resolved": "1.45 J/m²"}, "contact potential": {"bar": "missed, with an error in a change of 0.41 eV, against a bar of 0.30 and 0.82 for predicting no change", "least_change_taken_as_resolved": "0.45 eV"}}}, "warnings": ["Nothing tests how far the two crystals would react in time, or whether this interface could be grown. Other faces, endings or oxygen contents can give very different values."], "caution": "Some of these results are doubtful; see the notes after them.", "substrate": {"formula": "Pd2Ge", "space_group": "P-62m", "lattice_lengths_A": [6.668, 6.668, 3.485], "face": "(10-10)", "cells_in_the_ending": 1, "outer_planes_before_relaxing": "Pd₂Ge, Pd at 1.5 Å, Ge at 1.9 Å, Pd at 2.3 Å", "on_the_relaxed_bare_face": "each element's outermost atom lies at a depth of 0.0 Å for Ge and 0.0 Å for Pd", "bare_work_function_eV": 4.72}, "film": {"formula": "TaRu", "space_group": "P4/mmm", "lattice_lengths_A": [3.042, 3.042, 3.378], "face": "(101)", "cells_in_the_ending": 1, "outer_planes_before_relaxing": "TaRu, TaRu at 2.3 Å", "on_the_relaxed_bare_face": "each element's outermost atom lies at a depth of 0.0 Å for Ta and 0.2 Å for Ru", "note": "The lattice lengths are the unstrained crystal's, and the bare levels the strained film's.", "bare_work_function_eV": 4.65}, "fit": "5 cells of TaRu(101) on 3 of Pd₂Ge(10-10), with [12-1] along [1-213], in 69.7 Å² and 114 atoms; the film is strained by +2.5% and −1.7% in the plane and −0.4% along its normal", "values": {"work_of_separation_J_per_m2": 3.58, "shortest_distance_across_A": 2.5, "contact_potential_eV": -0.07}, "standard_errors": {"work_of_separation_J_per_m2": 0.02, "contact_potential_eV": 0.01, "shortest_distance_across_A": 0.02}, "definitions": {"work_of_separation_J_per_m2": "The energy to part the interface into two relaxed slabs, with the film still strained.", "shortest_distance_across_A": "The shortest distance between an atom of the substrate and one of the film.", "contact_potential_eV": "The film's work function less the substrate's, on the bare faces that join.", "standard_errors": "Rough allowances for tied endings, a field in a slab, charge in r²SCAN's bands or a semimetal's gap on the k-mesh. They aren't statistical, and leave out the method's own error."}, "search": ["the learned potential PET-MAD, with D3's dispersion, relaxed 48 placings of 3 pairs of endings, and has a work of separation of 4.04 J/m² for this one", "Pd₂Ge ends, before relaxing and in one cell of its face, in Pd₂Ge, Pd at 1.5 Å, Ge at 1.9 Å, Pd at 2.3 Å", "TaRu ends, before relaxing and in one cell of its face, in TaRu, TaRu at 2.3 Å"], "other_endings": null, "bonding": "shortest distance across 2.50 Å (Ru–Ge, the film's atom first); contacts within 1.17 times their covalent radii and 0.7 Å of both atoms' shortest: Ru–Ge 4.3 per nm² at 2.50–2.84 Å, Ta–Pd 14.3 per nm² at 2.61–3.37 Å, Ta–Ge 8.6 per nm² at 2.64–3.09 Å, Ru–Pd 10.0 per nm² at 2.67–3.28 Å", "structure": {"cell_A": [[3.485, 6.668, 0.0], [-6.969, 6.668, 0.0], [0.0, 0.0, 38.4]], "symbols": "Pd Ge Pd Pd Ge Pd Pd Pd Ge Pd Ge Pd Pd Ge Pd Pd Pd Ge Pd Ge Pd Pd Ge Pd Pd Pd Ge Pd Ge Pd Pd Ge Pd Pd Pd Ge Pd Ge Pd Pd Ge Pd Pd Pd Ge Pd Ge Pd Pd Ge Pd Pd Pd Ge Ta Ru Ta Ru Ta Ru Ta Ru Ta Ru Ta Ru Ta Ru Ta Ru Ta Ru Ta Ru Ta Ru Ta Ru Ta Ru Ta Ru Ta Ru Ta Ru Ta Ru Ta Ru Ta Ru Ta Ru Ta Ru Ta Ru Ta Ru Ta Ru Ta Ru Ta Ru Ta Ru Ta Ru Ta Ru Ta Ru", "substrate_atoms": 54, "positions_from_the_learned_potential_A": [[-1.75, 7.57, 7.49], [-1.74, 10.01, 7.86], [-3.49, 11.98, 8.23], [-3.49, 8.76, 9.38], [-5.23, 6.68, 9.69], [-1.74, 10.91, 10.17], [-3.49, 12.65, 11.68], [-1.74, 8.22, 11.63], [-3.49, 10.0, 11.67], [-1.76, 10.9, 13.18], [-1.82, 6.69, 13.59], [-3.48, 8.65, 13.86], [-3.51, 12.14, 15.11], [-1.98, 10.03, 15.45], [-1.91, 7.6, 16.0], [-3.53, 9.45, 17.49], [-1.87, 11.58, 17.39], [-3.28, 6.2, 17.47], [-5.23, 7.57, 7.49], [1.74, 3.35, 7.86], [-0.0, 5.31, 8.23], [-0.0, 2.09, 9.38], [1.74, 6.68, 9.69], [1.74, 4.24, 10.17], [-0.0, 5.98, 11.68], [-5.23, 8.22, 11.63], [-0.0, 3.33, 11.67], [1.73, 4.21, 13.23], [-5.17, 6.66, 13.61], [0.08, 1.94, 13.92], [-0.04, 5.61, 14.99], [-5.12, 9.95, 15.51], [-4.99, 7.45, 15.96], [0.2, 2.49, 17.26], [1.54, 4.99, 17.35], [-0.01, 0.05, 17.49], [1.74, 7.57, 7.49], [-1.74, 3.35, 7.86], [-3.49, 5.31, 8.23], [-0.0, 8.76, 9.38], [-1.74, 6.68, 9.69], [-1.74, 4.24, 10.17], [-3.49, 5.98, 11.68], [1.74, 8.22, 11.63], [-0.0, 10.0, 11.67], [-1.72, 4.2, 13.17], [1.75, 6.69, 13.55], [-0.07, 8.69, 13.98], [-3.42, 5.17, 15.16], [-1.5, 3.36, 15.44], [1.78, 7.62, 15.87], [0.02, 9.55, 17.02], [-1.28, 4.8, 17.39], [0.01, 7.04, 17.43], [-3.92, 5.0, 30.91], [-0.79, 9.0, 30.71], [-2.88, 2.99, 28.67], [-1.84, 10.99, 28.65], [-3.91, 4.95, 26.4], [-0.77, 8.95, 26.4], [0.52, 9.26, 24.13], [-1.8, 10.86, 24.28], [-3.81, 4.37, 21.89], [-0.54, 8.33, 21.7], [0.85, 9.09, 19.46], [-1.63, 10.29, 19.8], [0.96, 2.33, 30.91], [-6.37, 6.33, 30.71], [-4.97, 6.99, 28.67], [-0.45, 1.66, 28.65], [0.97, 2.28, 26.4], [-6.35, 6.28, 26.4], [-4.7, 6.84, 24.1], [-0.42, 1.52, 24.28], [-5.86, 8.42, 22.05], [-2.63, 12.37, 21.78], [-4.79, 6.5, 19.59], [-0.22, 1.11, 19.83], [-1.14, 6.33, 30.91], [-1.49, 3.67, 30.71], [-0.09, 4.33, 28.67], [-2.54, 5.66, 28.65], [-1.12, 6.28, 26.4], [-1.47, 3.62, 26.4], [-0.02, 4.07, 24.15], [-2.38, 5.22, 24.05], [-0.98, 5.8, 21.8], [-1.32, 3.13, 21.9], [0.15, 3.74, 19.58], [-2.36, 5.02, 19.84], [-3.23, 10.33, 30.91], [-3.58, 7.67, 30.71], [-2.18, 8.33, 28.67], [-4.63, 9.66, 28.65], [-3.21, 10.28, 26.4], [-3.56, 7.62, 26.4], [-2.08, 7.99, 24.12], [-4.6, 9.59, 24.3], [-3.03, 9.67, 22.03], [-3.32, 6.99, 21.75], [-2.01, 7.78, 19.31], [-4.45, 9.08, 20.02], [1.65, 7.66, 30.91], [1.3, 5.0, 30.71], [2.7, 5.66, 28.67], [0.25, 6.99, 28.65], [1.67, 7.62, 26.4], [1.32, 4.95, 26.4], [-4.05, 12.22, 24.08], [0.43, 6.6, 24.04], [1.86, 7.15, 21.83], [1.51, 4.5, 21.93], [-3.97, 11.6, 19.54], [0.52, 6.35, 19.75]], "relaxed_positions_A": [[-1.75, 7.57, 7.49], [-1.74, 10.01, 7.86], [-3.49, 11.98, 8.23], [-3.49, 8.76, 9.38], [-5.23, 6.68, 9.69], [-1.74, 10.91, 10.17], [-3.49, 12.65, 11.68], [-1.74, 8.22, 11.63], [-3.49, 10.0, 11.67], [-1.75, 10.92, 13.21], [-1.84, 6.71, 13.61], [-3.49, 8.67, 13.89], [-3.53, 12.13, 15.16], [-1.97, 10.06, 15.48], [-1.93, 7.64, 16.05], [-3.61, 9.49, 17.5], [-1.89, 11.58, 17.48], [-3.31, 6.22, 17.51], [-5.23, 7.57, 7.49], [1.74, 3.35, 7.86], [-0.0, 5.31, 8.23], [-0.0, 2.09, 9.38], [1.74, 6.68, 9.69], [1.74, 4.24, 10.17], [-0.0, 5.98, 11.68], [-5.23, 8.22, 11.63], [-0.0, 3.33, 11.67], [1.73, 4.23, 13.24], [-5.19, 6.67, 13.61], [0.09, 1.96, 13.92], [-0.06, 5.65, 15.02], [-5.15, 9.97, 15.52], [-5.02, 7.45, 15.98], [0.19, 2.5, 17.31], [1.53, 4.99, 17.4], [-0.05, 0.06, 17.51], [1.74, 7.57, 7.49], [-1.74, 3.35, 7.86], [-3.49, 5.31, 8.23], [-0.0, 8.76, 9.38], [-1.74, 6.68, 9.69], [-1.74, 4.24, 10.17], [-3.49, 5.98, 11.68], [1.74, 8.22, 11.63], [-0.0, 10.0, 11.67], [-1.74, 4.22, 13.18], [1.75, 6.7, 13.55], [-0.09, 8.68, 13.96], [-3.41, 5.2, 15.22], [-1.48, 3.4, 15.46], [1.78, 7.66, 15.85], [0.03, 9.55, 17.06], [-1.29, 4.82, 17.44], [0.02, 7.03, 17.4], [-3.95, 4.96, 30.97], [-0.82, 8.97, 30.76], [-2.91, 2.96, 28.73], [-1.87, 10.96, 28.7], [-3.94, 4.92, 26.45], [-0.8, 8.92, 26.45], [0.49, 9.2, 24.17], [-1.81, 10.8, 24.33], [-3.83, 4.34, 21.95], [-0.54, 8.31, 21.74], [0.85, 9.07, 19.49], [-1.6, 10.25, 19.82], [0.93, 2.3, 30.97], [-6.4, 6.3, 30.76], [-5.0, 6.96, 28.73], [-0.47, 1.63, 28.7], [0.94, 2.25, 26.45], [-6.38, 6.25, 26.45], [-4.68, 6.77, 24.16], [-0.42, 1.43, 24.29], [-5.83, 8.42, 22.1], [-2.64, 12.37, 21.83], [-4.81, 6.5, 19.66], [-0.25, 1.13, 19.87], [-1.16, 6.3, 30.97], [-1.52, 3.63, 30.76], [-0.12, 4.29, 28.73], [-2.56, 5.63, 28.7], [-1.15, 6.25, 26.45], [-1.5, 3.58, 26.45], [-0.06, 4.01, 24.18], [-2.38, 5.16, 24.05], [-0.98, 5.77, 21.83], [-1.31, 3.1, 21.92], [0.15, 3.74, 19.62], [-2.37, 4.97, 19.87], [-3.26, 10.3, 30.97], [-3.61, 7.64, 30.76], [-2.21, 8.3, 28.73], [-4.66, 9.63, 28.7], [-3.24, 10.25, 26.45], [-3.59, 7.58, 26.45], [-2.08, 7.94, 24.18], [-4.63, 9.52, 24.35], [-3.03, 9.64, 22.07], [-3.31, 6.98, 21.79], [-2.04, 7.75, 19.41], [-4.47, 9.08, 20.03], [1.62, 7.63, 30.97], [1.27, 4.97, 30.76], [2.67, 5.63, 28.73], [0.22, 6.96, 28.7], [1.64, 7.58, 26.45], [1.29, 4.92, 26.45], [-4.08, 12.13, 24.14], [0.42, 6.53, 24.05], [1.86, 7.13, 21.89], [1.48, 4.48, 21.96], [-3.95, 11.59, 19.6], [0.52, 6.37, 19.75]], "largest_force_eV_per_A": 0.063}, "notes_on_the_results": {"warnings": ["The comparison with measurements ranked the pairs of endings by their works of separation less the learned potential's costs of cutting their faces, and wasn't repeated with this ranking.", "Another pair of endings ties with the first in this ranking, so its values could have come first."], "why_null": "Values of other_endings that aren't known to be sound are left out."}, "run_times": ["structure search with the learned potential PET-MAD and D3 (114 atoms): 194 s on 16 vCPUs (Intel Xeon).", "r²SCAN+rVV10 relaxation of a slab in our DFT code, 7 runs (54 to 114 atoms): 47 to 881 s each on 16 vCPUs (AMD EPYC, Intel Xeon).", "r²SCAN+rVV10 single point of a slab in our DFT code, 3 runs (114 atoms): 311 to 347 s each on 60 vCPUs (Intel Xeon).", "r²SCAN+rVV10 single point of a slab in our DFT code, 4 runs (54 to 60 atoms): 102 to 244 s each on 16 vCPUs (AMD EPYC, Intel Xeon).", "r²SCAN+rVV10 single points of two or three slabs that differ in their far faces, for the ranking, in our DFT code, 2 runs (18 to 27 atoms): 99 to 127 s each on 16 vCPUs (Intel Xeon)."]}